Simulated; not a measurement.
{"formula": "Ba2MgBiAs", "space_group": "Cmc2_1", "property": "infrared spectrum", "method": {"name": "r²SCAN+rVV10, from the harmonic vibrations at Γ and the Born charges, with the response to a field in r²SCAN", "program": "dft", "known_error": "In our tests of r²SCAN on 200 measured infrared and Raman lines of 41 crystals, half of the frequencies were within 1.6% and nine in ten within 7%, soft ones worst, but no intensity was compared with a measurement."}, "notes": ["By symmetry, the optical modes are 5A2, seen in Raman spectra alone; and 9A1 + 4B1 + 9B2, seen in both Raman and infrared spectra.", "Only a few kinds of bond are examined in naming a mode's motion, so it may also stretch others.", "The lines are at their harmonic, transverse frequencies. Stability away from Γ wasn't calculated. Intensities are areas, averaged over directions and for a mole of the formula as it's written. A relative one has the largest as 100, and is null where symmetry forbids the line. Brackets give the direction of the field that is absorbed. Only the main shares of the kinetic energy are given.", "The remaining notes are on the crystal's structure and ground state.", "The ground state's two gaps alone don't show whether spin–orbit coupling has inverted the bands.", "Without spin–orbit coupling, the gap in r²SCAN+rVV10 of a compound of Pb, Bi or Po can be far wider than the real one, as it is in PbTe and Bi₂Te₃.", "With spin–orbit coupling a gap in r²SCAN+rVV10 is usually too narrow, unless the bands are inverted, so it needn't be nearer the real one than the gap without."], "caution": "Some of these results are doubtful; see the notes after them.", "structure": {"cell": {"a": 4.736, "b": 17.723, "c": 8.577}, "sites": [["Ba", "4a", 0, 0.041, 0], ["Ba", "4a", 0, 0.2171, 0.3622], ["Mg", "4a", 0, 0.404, 0.153], ["Bi", "4a", 0, 0.4322, 0.7996], ["As", "4a", 0, 0.1644, 0.726]], "relaxed_in": "r²SCAN+rVV10", "starting_structure": "a calculated one from the Open Quantum Materials Database"}, "values": {"infrared_active_lines": 22, "strongest_line_cm-1": 225, "its_intensity_km_per_mol": 275, "total_intensity_km_per_mol": 1197, "highest_polar_longitudinal_frequency_cm-1": 245, "lines": [{"frequency_cm-1": 36, "symmetry": "A1 (∥ c)", "relative_intensity": 2, "raman_active": true, "kinetic_energy": "Bi 48%, Ba 45%"}, {"frequency_cm-1": 57, "symmetry": "A2", "relative_intensity": null, "raman_active": true, "kinetic_energy": "Ba 63%, Bi 30%"}, {"frequency_cm-1": 60, "symmetry": "B2 (∥ b)", "relative_intensity": 2, "raman_active": true, "kinetic_energy": "Ba 53%, Bi 29%"}, {"frequency_cm-1": 64, "symmetry": "B1 (∥ a)", "relative_intensity": 2, "raman_active": true, "kinetic_energy": "Ba 74%, Bi 20%"}, {"frequency_cm-1": 69, "symmetry": "A1 (∥ c)", "relative_intensity": 0, "raman_active": true, "kinetic_energy": "Ba 55%, Bi 27%, As 17%"}, {"frequency_cm-1": 74, "symmetry": "A1 (∥ c)", "relative_intensity": 0, "raman_active": true, "kinetic_energy": "Ba 93%"}, {"frequency_cm-1": 78, "symmetry": "A2", "relative_intensity": null, "raman_active": true, "kinetic_energy": "Bi 67%, Ba 27%"}, {"frequency_cm-1": 82, "symmetry": "B2 (∥ b)", "relative_intensity": 0, "raman_active": true, "kinetic_energy": "Bi 62%, Ba 26%"}, {"frequency_cm-1": 85, "symmetry": "A2", "relative_intensity": null, "raman_active": true, "kinetic_energy": "Ba 95%"}, {"frequency_cm-1": 85, "symmetry": "B2 (∥ b)", "relative_intensity": 33, "raman_active": true, "kinetic_energy": "Ba 56%, Bi 43%"}, {"frequency_cm-1": 90, "symmetry": "A1 (∥ c)", "relative_intensity": 3, "raman_active": true, "kinetic_energy": "Bi 55%, Ba 40%"}, {"frequency_cm-1": 92, "symmetry": "B1 (∥ a)", "relative_intensity": 2, "raman_active": true, "kinetic_energy": "Bi 36%, Ba 33%, As 24%"}, {"frequency_cm-1": 96, "symmetry": "B2 (∥ b)", "relative_intensity": 0, "raman_active": true, "kinetic_energy": "Ba 78%"}, {"frequency_cm-1": 96, "symmetry": "A2", "relative_intensity": null, "raman_active": true, "kinetic_energy": "As 71%"}, {"frequency_cm-1": 101, "symmetry": "A1 (∥ c)", "relative_intensity": 29, "raman_active": true, "kinetic_energy": "Ba 67%, Bi 27%"}, {"frequency_cm-1": 109, "symmetry": "B2 (∥ b)", "relative_intensity": 3, "raman_active": true, "kinetic_energy": "Ba 75%"}, {"frequency_cm-1": 110, "symmetry": "B1 (∥ a)", "relative_intensity": 58, "raman_active": true, "kinetic_energy": "Ba 45%, As 41%"}, {"frequency_cm-1": 111, "symmetry": "A1 (∥ c)", "relative_intensity": 6, "raman_active": true, "kinetic_energy": "As 61%, Ba 31%"}, {"frequency_cm-1": 115, "symmetry": "B2 (∥ b)", "relative_intensity": 34, "raman_active": true, "kinetic_energy": "As 62%, Ba 28%"}, {"frequency_cm-1": 141, "symmetry": "A1 (∥ c)", "relative_intensity": 14, "raman_active": true, "kinetic_energy": "As 61%, Mg 19%, Ba 18%"}, {"frequency_cm-1": 143, "symmetry": "B2 (∥ b)", "relative_intensity": 19, "raman_active": true, "kinetic_energy": "As 72%, Ba 26%"}, {"frequency_cm-1": 161, "symmetry": "A1 (∥ c)", "relative_intensity": 76, "raman_active": true, "kinetic_energy": "Mg 76%, As 21%"}, {"frequency_cm-1": 187, "symmetry": "B2 (∥ b)", "relative_intensity": 9, "raman_active": true, "kinetic_energy": "Mg 84%"}, {"frequency_cm-1": 225, "symmetry": "B1 (∥ a)", "relative_intensity": 100, "raman_active": true, "kinetic_energy": "Mg 83%, As 16%", "motion": "stretches Mg–As"}, {"frequency_cm-1": 225, "symmetry": "A2", "relative_intensity": null, "raman_active": true, "kinetic_energy": "Mg 84%, As 15%", "motion": "stretches Mg–As"}, {"frequency_cm-1": 231, "symmetry": "B2 (∥ b)", "relative_intensity": 29, "raman_active": true, "kinetic_energy": "Mg 92%"}, {"frequency_cm-1": 235, "symmetry": "A1 (∥ c)", "relative_intensity": 13, "raman_active": true, "kinetic_energy": "Mg 90%"}]}, "ground_state": {"method": "r²SCAN+rVV10", "program": "dft", "energy_above_hull_meV_per_atom": 23, "magnetic_order": "none"}, "notes_on_the_results": {"notes": ["The Born charges, as means over directions and each element's atoms, are 2.28 for Ba, 1.78 for Mg, −3.00 for Bi and −3.34 for As. A line's dipole needn't follow from the mean Born charges, since their principal values run from 1.37 to 3.42 for Ba.", "Spin–orbit coupling may invert the bands, and these values, which leave it out, could then be far off."]}, "run_times": {"this_property": ["r²SCAN+rVV10 finite-difference Γ-point phonons with their ground state (10 atoms, 144 k-points): 1.7 min on 16 vCPUs (AMD EPYC).", "r²SCAN DFPT permittivity and Born charges with their ground state (10 atoms, 144 k-points, further k-points of its own for the field's response): 73 s on 16 vCPUs (AMD EPYC).", "Together these used 47 vCPU-minutes."]}}